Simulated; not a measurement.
{"formula": "La8Mg2In", "space_group": "C2/m", "property": "optical response and colour of a metal", "method": {"name": "r²SCAN", "program": "dft", "known_error": "In our tests on 21 metals, its reflectance near 633 nm missed the measured one by 4 percentage points in the median, but by 19 to 28 in copper, TiN and AuAl₂, and in an earlier test by 38 in VN."}, "notes": ["The spectrum is that of independent particles, without local fields or spin–orbit coupling. The free electrons' damping isn't calculated, but taken as 0.1 eV. The transitions between bands are smeared by 0.1 eV, and their lifetimes, which would smooth peaks and dips, are left out.", "A reflectance is a flat surface's at normal incidence, and the colour is that of its mirror reflection in daylight. They and ε are means over polarisations. The film is free-standing and has that mean ε, and the sunlight is AM1.5G. The sphere is far smaller than the wavelength, and a value for a range is a mean over photon energy.", "r²SCAN misplaces the f levels of La, so the transitions from or to them are unreliable.", "The lowest plasmon is taken as the first energy at which ε₁ rises through zero with an ε₂ under 2, or under 5 if that zero is sharp. The strongest peak of energy loss can lie far higher. Over 8 eV ε₁ often grazes zero, so the plasmon can be many eV wide, and another zero could have counted. Its energy hasn't been tested against measurement."], "values": {"unscreened_plasma_energy_of_free_electrons_eV": 2.33, "least_unscreened_plasma_energy_over_polarisations_eV": 2.05, "polarisation_of_plasmon_and_onset": "in the direction in which the crystal conducts best", "lowest_plasmon_eV": 10.35, "interband_onset_eV": null, "reflectance_percent": {"450 nm": 65, "550 nm": 67, "633 nm": 67, "650 nm": 67}, "permittivity_at_633_nm": {"ε1": -12, "ε2": 24}, "interband_ε2": {"0.5 eV": 90, "0.75 eV": 60, "1 eV": 45, "1.25 eV": 38, "1.5 eV": 32, "2 eV": 22, "3 eV": 8.6, "5 eV": 3.5}, "plasmonic_quality_−ε1/ε2_at_633_nm": 0.5, "colour_CIELAB": {"L*": 86, "a*": -1, "b*": 2, "C*": 2}, "sunlight_absorbed_by_an_opaque_piece_percent": 33, "daylight_through_a_10_nm_film_percent": 22, "width_of_hyperbolic_range_eV": 0.0, "absorption_of_a_small_sphere_in_water_um2_per_um3": {"400 to 700 nm": 17, "700 to 1350 nm": 4.1}, "mean_interband_ε2_from_800_to_2500_nm": 50}, "structure": {"cell": {"a": 17.321, "b": 5.611, "c": 9.084, "beta": 121.07}, "sites": [["La", "4i", 0.0889, 0, 0.4423], ["La", "4i", 0.1817, 0, 0.9519], ["La", "4i", 0.3638, 0, 0.8156], ["La", "4i", 0.4278, 0, 0.2791], ["Mg", "4i", 0.2702, 0, 0.3876], ["In", "2a", 0, 0, 0]], "relaxed_in": "r²SCAN", "starting_structure": "a calculated one from the Alexandria database"}, "ground_state": {"method": "r²SCAN", "program": "dft", "energy_above_hull_meV_per_atom": 35, "magnetic_order": "none"}, "notes_on_the_results": {"notes": ["The free electrons' plasma energy is 2.33 eV (2.5 along b, 2.4 at 58° from a and 2.1 at 27° from c). The plasmon is given for light polarised in the direction in which the crystal conducts best. With the transitions between bands, the lowest plasmon lies at 10.35 eV, where that polarisation's ε₁ rises through zero and ε₂, with the free electrons' part, is 0.38.", "For light polarised in the direction in which the crystal conducts best, the ε₂ of the transitions between bands is already over 1 at 0.3 eV, the lowest energy that is looked at, so no onset is given. A clear window, in which it stays under 1 just above the plasmon, is looked for only where the plasmon lies under 5 eV.", "At 633 nm, depending on the polarisation, the reflectance runs from 66 to 68%, a contrast of 2 points.", "The absorption of a small sphere of it in water has no strong, clear peak between 0.5 and 5 eV, but rises to 147 μm² per μm³ by 5 eV. The sphere's plasmon needs ε₁ near −3.5 and a small ε₂.", "From 0.3 eV, the lowest energy that is looked at, to 0.60 eV, ε₁ is negative for one polarisation and positive for another. But to count as hyperbolic it has to be larger in size than ε₂ in both, and no such range is 0.05 eV wide. Within that stretch it comes nearest at 0.37 eV, where ε is −24 + 113i nearly perpendicular to the bc plane and 14 + 134i at 8° from c."]}, "run_times": {"this_property": ["r²SCAN single point with independent-particle optics (11 atoms, 200 k-points, 100-point k-mesh for the optics, 259 bands, k·p interpolation between the k-points): 1.8 min on 16 vCPUs (AMD EPYC)."]}}